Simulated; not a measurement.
{"formula": "Pd3Ag2Ga", "space_group": "Cmmm", "property": "electric field gradients and quadrupole couplings", "method": {"name": "r²SCAN", "program": "our DFT code", "known_error": "In our tests on 74 crystals, 83 quadrupole couplings of various elements lay typically 10% from the measured ones, and within 25% four times in five, though small ones can be far off."}, "notes": ["The gradients are for atoms at rest. Vzz is the tensor's principal value of largest size. A coupling is the size of eQVzz/h, for the isotope's tabulated quadrupole moment Q (Stone, IAEA, INDC(NDS)-0833, 2021). A site's number counts its element's sites in the structure's order."], "caution": "Some of these results are doubtful; see the notes after them.", "values": {"sites": {"Pd1": {"Vzz_1e21_V_per_m2": -3.47, "asymmetry": 0.45, "isotope": "105Pd", "quadrupole_coupling_size_MHz": 55.3, "highest_NQR_line_MHz": 16.0}, "Pd2": {"Vzz_1e21_V_per_m2": -3.14, "asymmetry": 0.98, "isotope": "105Pd", "quadrupole_coupling_size_MHz": 50.1, "highest_NQR_line_MHz": 13.3}, "Ag1": {"Vzz_1e21_V_per_m2": 2.35, "asymmetry": 0.54}, "Ag2": {"Vzz_1e21_V_per_m2": -1.7, "asymmetry": 0.02}, "Ag3": {"Vzz_1e21_V_per_m2": 1.14, "asymmetry": 0.04}, "Ga": {"Vzz_1e21_V_per_m2": -2.37, "asymmetry": 0.14, "Vzz_axis": "along c", "isotope": "69Ga", "quadrupole_coupling_size_MHz": 9.79, "highest_NQR_line_MHz": 4.91}}}, "structure": {"cell": {"a": 4.213, "b": 12.634, "c": 6.989}, "sites": [["Pd", "4k", 0, 0, 0.2617], ["Pd", "8n", 0, 0.3257, 0.278], ["Ag", "2b", 0.5, 0, 0], ["Ag", "2c", 0.5, 0, 0.5], ["Ag", "4i", 0, 0.1666, 0], ["Ga", "4j", 0, 0.1582, 0.5]], "relaxed_in": "r²SCAN", "starting_structure": "a calculated one from the Alexandria database"}, "ground_state": {"method": "r²SCAN", "program": "our DFT code", "energy_above_hull_meV_per_atom": 25, "magnetic_order": "none"}, "notes_on_the_results": {"notes": ["By Löwdin's projections, Ga's p orbital along the axis of Vzz holds 0.81 electrons, and the two across it 0.71 each on average. These counts move charge from anions to cations, so they compare only between sites with like neighbours, and to about 0.03 electron. In our tests an imbalance of under 0.2 electron followed the gradient poorly.", "The gradient at Pd1 and Pd2 is what is left of large parts that cancel. In our repeats of gradients over 0.3 × 10²¹ V/m² that passed our other checks, our DFT code's and VASP's sizes differed by over a quarter at 3 of 36 sites of Pd and 12 of 55 of Pt.", "At Pd1, Pd2, Ag1, Ag2 and Ag3, a coarser mesh of k-points may change the gradient by up to a quarter, or by 0.04 × 10²¹ V/m² where it is small.", "Where the asymmetry is near 1, Vzz's sign and axis say little."]}, "run_times": {"this_property": ["Our DFT code, r²SCAN single point with electric field gradients (12 atoms, 1,050 k-points): 20 s on 16 vCPUs (AMD EPYC).", "Our DFT code, r²SCAN single point with electric field gradients (12 atoms, 480 k-points): 43 s on 4 vCPUs (AMD EPYC).", "Our DFT code, r²SCAN single point (12 atoms, 480 k-points): 67 s on 4 vCPUs (AMD EPYC).", "Together these used 13 vCPU-minutes."]}}